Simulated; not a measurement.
{"formula": "Y5AuZn4", "space_group": "P4/mmm", "property": "optical response and colour of a metal", "method": {"name": "r²SCAN", "program": "dft", "known_error": "In our tests on 21 metals, its reflectance near 633 nm missed the measured one by 4 percentage points in the median, but by 19 to 28 in copper, TiN and AuAl₂, and in an earlier test by 38 in VN."}, "notes": ["The spectrum is that of independent particles, without local fields or spin–orbit coupling. The free electrons' damping isn't calculated, but taken as 0.1 eV. The transitions between bands are smeared by 0.1 eV, and their lifetimes, which would smooth peaks and dips, are left out.", "A reflectance is a flat surface's at normal incidence, and the colour is that of its mirror reflection in daylight. They and ε are means over polarisations. The film is free-standing and has that mean ε, and the sunlight is AM1.5G. The sphere is far smaller than the wavelength, and a value for a range is a mean over photon energy. The dip is the lowest clear local minimum from 390 to 750 nm, and its place is only rough.", "The lowest plasmon is taken as the first energy at which ε₁ rises through zero with an ε₂ under 2, or under 5 if that zero is sharp. The strongest peak of energy loss can lie far higher. Over 8 eV ε₁ often grazes zero, so the plasmon can be many eV wide, and another zero could have counted. Its energy hasn't been tested against measurement."], "structure": {"cell": {"a": 3.572, "c": 17.803}, "sites": [["Y", "1a", 0, 0, 0], ["Y", "2g", 0, 0, 0.2001], ["Y", "2g", 0, 0, 0.3998], ["Au", "1d", 0.5, 0.5, 0.5], ["Zn", "2h", 0.5, 0.5, 0.1007], ["Zn", "2h", 0.5, 0.5, 0.2973]], "relaxed_in": "r²SCAN", "starting_structure": "a calculated one from the Alexandria database"}, "values": {"unscreened_plasma_energy_of_free_electrons_eV": 3.72, "least_unscreened_plasma_energy_over_polarisations_eV": 3.16, "polarisation_of_plasmon_and_onset": "across c", "lowest_plasmon_eV": 12.59, "interband_onset_eV": null, "reflectance_percent": {"450 nm": 46, "550 nm": 48, "633 nm": 48, "650 nm": 49}, "permittivity_at_633_nm": {"ε1": 0.74, "ε2": 15}, "dip_in_reflectance": {"wavelength_nm": 400, "reflectance_percent": 44}, "interband_ε2": {"0.5 eV": 34, "0.75 eV": 27, "1 eV": 20, "1.25 eV": 19, "1.5 eV": 20, "2 eV": 15, "3 eV": 12, "5 eV": 4.9}, "colour_CIELAB": {"L*": 75, "a*": 0, "b*": 1, "C*": 2}, "sunlight_absorbed_by_an_opaque_piece_percent": 46, "daylight_through_a_10_nm_film_percent": 29, "width_of_hyperbolic_range_eV": 0.0, "absorption_of_a_small_sphere_in_water_um2_per_um3": {"400 to 700 nm": 18, "700 to 1350 nm": 7.2}, "mean_interband_ε2_from_800_to_2500_nm": 23}, "ground_state": {"method": "r²SCAN", "program": "dft", "energy_above_hull_meV_per_atom": 6, "magnetic_order": "none"}, "notes_on_the_results": {"notes": ["The free electrons' plasma energy is 3.72 eV (4.0 across c and 3.2 along c). The plasmon is given for light polarised across c, where the crystal conducts best. That polarisation's ε₁ first rises through zero at 1.20 eV, but with an ε₂ of 19 that is too damped to count as a plasmon. The lowest zero that is sharp, or has little loss, is the plasmon at 12.59 eV.", "Up to 8 eV, the mean ε₂ of the transitions between bands has a local peak of 6.5 at 6.5 eV. For light polarised across c, the ε₂ of the transitions between bands is already over 1 at 0.3 eV, the lowest energy that is looked at, so no onset is given. A clear window, in which it stays under 1 just above the plasmon, is looked for only where the plasmon lies under 5 eV.", "The absorption of a small sphere of it in water has no strong, clear peak between 0.5 and 5 eV, but rises to 101 μm² per μm³ by 5 eV. The sphere's plasmon needs ε₁ near −3.5 and a small ε₂.", "From 1.20 eV to 1.35 eV, ε₁ is negative for one polarisation and positive for another, and that is the widest of several such stretches. But to count as hyperbolic it has to be larger in size than ε₂ in both, and no such range is 0.05 eV wide. Within that stretch it comes nearest at 1.26 eV, where ε is 1.3 + 19i across c and −1.4 + 20i along c."]}, "run_times": {"this_property": ["r²SCAN single point with independent-particle optics (10 atoms, 288 k-points, 154 bands, k·p interpolation between the k-points): 2.2 min on 4 vCPUs (AMD EPYC)."]}}